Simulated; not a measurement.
{"formula": "LiCaPaS4", "space_group": "Imma", "property": "refractive index and optical absorption", "method": {"name": "r²SCAN+rVV10 by independent particles, moved to HSE06's gap, without excitons, local fields, phonons or spin–orbit coupling", "program": "dft", "known_error": "In our tests on 54 crystals with direct gaps over 1.2 eV, it missed the refractive index measured below the gap by 3% on average, while Abbe numbers were about a quarter too high, and absorption near the edge was often only half the measured."}, "notes": ["If p, d or f levels of Pa form a band edge, spin–orbit coupling mixes them, which can brighten a weak or forbidden transition, though not one that parity forbids, and can shrink the spread between polarisations. r²SCAN+rVV10 misplaces the f levels of Pa, so the transitions from or to them are unreliable.", "The onsets share the error of HSE06's gap. In our three tests on gaps that end in an empty f level, HSE06 without spin–orbit coupling lay 0 to 1.1 eV above the measured optical gap.", "Coordinates of k are in the reciprocal axes of the conventional cell.", "The remaining notes are on the crystal's structure and ground state.", "Few compounds of Pa have been made, so a missing competing phase is likelier than usual.", "The gap in r²SCAN+rVV10 is typically 20 to 30% too narrow, by our tests.", "With spin–orbit coupling a gap in r²SCAN+rVV10 is usually too narrow, so it needn't be nearer the real one than the gap without."], "caution": "Some of these results are doubtful; see the notes after them.", "values": {"refractive_index_at_long_wavelengths": 2.24, "electronic_permittivity": 5.0, "refractive_index_at_589_nm": 2.37, "refractive_index_at_589_nm_by_polarisation": {"along a": 2.23, "along b": 2.43, "along c": 2.44}, "birefringence_at_long_wavelengths": 0.177, "birefringence_at_589_nm": 0.213, "abbe_number": 11, "onset_of_direct_absorption_at_1_per_μm_eV": 3.07, "onset_above_band_gap_eV": 0.26, "onset_of_direct_absorption_at_10_per_μm_eV": 3.37, "direct_absorption_at_589_nm_per_μm": 0, "efficiency_of_an_ideal_solar_cell_0.5_μm_thick_by_direct_absorption_percent": 4.0}, "structure": {"cell": {"a": 7.812, "b": 8.121, "c": 11.122}, "sites": [["Li", "4e", 0, 0.25, 0.6457], ["Ca", "4c", 0.25, 0.25, 0.25], ["Pa", "4a", 0, 0, 0], ["S", "8h", 0, 0.006, 0.2317], ["S", "8i", 0.2275, 0.25, 0.9969]], "relaxed_in": "r²SCAN+rVV10", "starting_structure": "a calculated one from the Alexandria database"}, "ground_state": {"method": "r²SCAN+rVV10", "program": "dft", "energy_above_hull_meV_per_atom": 46, "magnetic_order": "none"}, "notes_on_the_results": {"notes": ["Every transition is moved up by 0.95 eV, which makes the least direct gap 2.82 eV, as in HSE06. That is also its band gap, to within 0.02 eV.", "The transition across r²SCAN+rVV10's least direct gap, at the zone-boundary point k = (0, 0, 1), is weak: its Kane energy 2|p|²/m is 0.02 eV, as a mean over polarisations (0.05 along a, 0.00 along b and 0.00 along c). The first transition at that point whose mean Kane energy is 1 eV or more lies 1.61 eV higher.", "Some polarisation reaches 1 per μm at 3.05 eV, and at 3.17 eV all of them do, a spread of 0.12 eV. By axis, it is first reached at 3.16 eV along a, 3.05 eV along b and 3.17 eV along c.", "Up to 10 eV, the mean ε₂, smoothed by 0.1 eV, has peaks of 5.0 at 4.3 eV, 6.2 at 5.9 eV and 5.4 at 8.9 eV.", "Sunlight (AM1.5G) offers 3.1 mA/cm² above the band gap of 2.81 eV, of which a film 500 nm thick on a mirror, with no reflection at its front, absorbs 1.8. With only the radiative loss of a perfect absorber with that gap, a film's efficiency would be 4.0%.", "Spin–orbit coupling, which is left out, narrows the least direct gap by 0.16 eV, and may move the onsets by as much. The Abbe number would be lower, with the edge so near to blue light."]}, "run_times": {"this_property": ["HSE06 single point with band energies (14 atoms, 3×3×3 k-mesh, bands at 5 k-points): 88 s on 16 vCPUs (Intel Xeon).", "r²SCAN+rVV10 single point with independent-particle optics (14 atoms, 48 k-points, 149 bands, k·p interpolation between the k-points): 2.4 min on 4 vCPUs (Intel Xeon).", "r²SCAN+rVV10 single point with independent-particle optics (14 atoms, 48 k-points, 1 k-point for the optics, 59 empty bands): 58 s on 4 vCPUs (Intel Xeon).", "Together these used 37 vCPU-minutes."]}}